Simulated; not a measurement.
{"formula": "AlTi4N3", "space_group": "P6_3/mmc", "property": "formation and cohesive energy", "units": {"formation energy": "eV per atom", "cohesive energy": "eV per atom"}, "notes": ["The measured volume is a single paper's, mostly at room temperature, and other papers' can differ from it by 1 or 2%.", "These energies are for 0 K, without zero-point motion, and without spin–orbit coupling unless their method names it.", "The starting structure is a measured one from the Crystallography Open Database, with 16 atoms in the primitive cell.", "A method without structure_from relaxed the crystal itself. Its time sums all of its runs on this crystal, with any search of magnetic orders. A method with structure_from starts from that ground state, whose runs its time leaves out, and so does one with relaxed_again_from, which then relaxes the crystal by its own method. Runs on elements and free atoms, which many crystals share, are mostly left out too. Machines differ, so like runs' times can differ severalfold. K-points are counted before symmetry."], "calculated": {"the local density approximation": [{"method": "LDA", "program": "our DFT code", "notes": ["Its PAW files were made for PBE, and in tests two programs' LDA formation energies typically differed by 0.01 eV per atom, and by 0.02 in oxides."], "values": {"formation energy": -1.801}, "volume_above_measured_percent": -4.8, "vCPU_hours": 0.24, "longest_run": "Our DFT code, LDA relaxation (16 atoms, 338 k-points, 7 steps): 18 s on 16 vCPUs (AMD EPYC)"}], "GGAs": [{"method": "AM05", "program": "VASP 6.6.1", "notes": ["H₂ and N₂ may have been run in smaller boxes in this functional, which moves their energies by about 4 and 3 meV per atom."], "values": {"formation energy": -1.557}, "volume_above_measured_percent": -2.7}, {"method": "BLYP", "program": "our DFT code", "values": {"formation energy": -1.406}, "volume_above_measured_percent": 3.7, "vCPU_hours": 0.22, "longest_run": "Our DFT code, BLYP relaxation (16 atoms, 294 k-points, 6 steps): 44 s on 4 vCPUs (AMD EPYC)"}, {"method": "PBE", "program": "our DFT code", "values": {"formation energy": -1.467}, "volume_above_measured_percent": 0.4, "vCPU_hours": 0.21, "longest_run": "Our DFT code, PBE relaxation (16 atoms, 294 k-points, 6 steps): 42 s on 4 vCPUs (AMD EPYC)"}, {"method": "PBEsol", "program": "our DFT code", "values": {"formation energy": -1.627}, "volume_above_measured_percent": -2.5, "vCPU_hours": 0.26, "longest_run": "Our DFT code, PBEsol relaxation (16 atoms, 294 k-points, 6 steps): 96 s on 4 vCPUs (Intel Xeon)"}, {"method": "revPBE", "program": "our DFT code", "values": {"formation energy": -1.343}, "volume_above_measured_percent": 1.9, "vCPU_hours": 0.22, "longest_run": "Our DFT code, revPBE relaxation (16 atoms, 294 k-points, 6 steps): 42 s on 4 vCPUs (AMD EPYC)"}, {"method": "RPBE", "program": "our DFT code", "values": {"formation energy": -1.319}, "volume_above_measured_percent": 2.4, "vCPU_hours": 0.22, "longest_run": "Our DFT code, RPBE relaxation (16 atoms, 294 k-points, 6 steps): 40 s on 4 vCPUs (AMD EPYC)"}], "GGAs with dispersion forces": [{"method": "BEEF-vdW", "program": "VASP 6.6.1", "values": {"formation energy": -1.405}, "volume_above_measured_percent": 0.5}, {"method": "optB86b-vdW", "program": "VASP 6.6.1", "values": {"formation energy": -1.644}, "volume_above_measured_percent": -1.0}, {"method": "optB88-vdW", "program": "VASP 6.6.1", "values": {"formation energy": -1.641}, "volume_above_measured_percent": 0.0}, {"method": "PBE+D3", "program": "our DFT code", "values": {"formation energy": -1.575}, "volume_above_measured_percent": -2.9, "vCPU_hours": 0.26, "longest_run": "Our DFT code, PBE+D3 single point (16 atoms, 288 k-points, spin-polarised, light settings): 47 s on 4 vCPUs (Intel Xeon)"}, {"method": "rev-vdW-DF2", "program": "VASP 6.6.1", "values": {"formation energy": -1.625}, "volume_above_measured_percent": -0.9}, {"method": "revPBE+D3", "program": "our DFT code", "values": {"formation energy": -1.567}, "volume_above_measured_percent": -4.5, "vCPU_hours": 0.28, "longest_run": "Our DFT code, revPBE+D3 relaxation (16 atoms, 294 k-points, 6 steps): 1.7 min on 4 vCPUs (Intel Xeon)"}, {"method": "rVV10", "program": "VASP 6.6.1", "values": {"formation energy": -1.499}, "volume_above_measured_percent": 1.8}, {"method": "vdW-DF-cx", "program": "VASP 6.6.1", "values": {"formation energy": -1.658}, "volume_above_measured_percent": -1.8}, {"method": "vdW-DF2", "program": "VASP 6.6.1", "values": {"formation energy": -1.42}, "volume_above_measured_percent": 5.3}, {"method": "vdW-DF3-opt2", "program": "VASP 6.6.1", "values": {"formation energy": -1.654}, "volume_above_measured_percent": -1.3}], "meta-GGAs": [{"method": "LAK", "program": "VASP 6.6.1", "values": {"formation energy": -1.524}, "volume_above_measured_percent": 1.3, "notes_on_the_results": {"notes": ["Its formation energy is from fcc Al (space group Fm-3m), ω-Ti (space group P6/mmm, ferrimagnetic in LAK, unlike the real metal; LAK puts this form 16 meV per atom lower than hcp Ti) and N₂ molecules."]}}, {"method": "MS2", "program": "VASP 6.6.1", "values": {"formation energy": -1.572}, "volume_above_measured_percent": -1.2}, {"method": "OFR2", "program": "VASP 6.6.1", "notes": ["In our tests this functional took one or more elements, which it isn't run on, to energies that seem too low by over 0.1 eV per atom. A compound could do the same."], "values": {"formation energy": -1.641}, "volume_above_measured_percent": -1.8}, {"method": "revTPSS", "program": "VASP 6.6.1", "notes": ["In our tests this functional took one or more elements, which it isn't run on, to energies that seem too low by over 0.1 eV per atom. A compound could do the same."], "values": {"formation energy": -1.562}, "volume_above_measured_percent": -1.0}, {"method": "r²SCAN", "program": "our DFT code", "values": {"formation energy": -1.639, "cohesive energy": 6.23}, "volume_above_measured_percent": -0.7, "vCPU_hours": 0.34, "longest_run": "Our DFT code, r²SCAN single point (16 atoms, 288 k-points, spin-polarised, light settings): 38 s on 4 vCPUs (AMD EPYC)", "notes_on_the_results": {"notes": ["Its formation energy is from fcc Al (space group Fm-3m), ω-Ti (space group P6/mmm, lower in r²SCAN than its usual form) and N₂ molecules."]}}, {"method": "r²SCAN", "program": "VASP 6.6.1", "values": {"formation energy": -1.646, "cohesive energy": 6.22}, "volume_above_measured_percent": -0.8, "notes_on_the_results": {"notes": ["Its formation energy is from fcc Al (space group Fm-3m), ω-Ti (space group P6/mmm, lower in r²SCAN than its usual form) and N₂ molecules."]}}, {"method": "r²SCAN+D3", "program": "our DFT code", "values": {"formation energy": -1.693}, "volume_above_measured_percent": -2.2, "vCPU_hours": 0.33, "longest_run": "Our DFT code, r²SCAN+D3 single point (16 atoms, 288 k-points, spin-polarised, light settings): 42 s on 4 vCPUs (AMD EPYC)"}, {"method": "r²SCAN+D4", "program": "our DFT code", "values": {"formation energy": -1.703}, "volume_above_measured_percent": -1.5, "vCPU_hours": 0.3, "longest_run": "Our DFT code, r²SCAN+D4 single point (16 atoms, 288 k-points, spin-polarised, light settings): 53 s on 4 vCPUs (Intel Xeon)"}, {"method": "r²SCAN+rVV10", "program": "our DFT code", "values": {"formation energy": -1.699, "cohesive energy": 6.42}, "volume_above_measured_percent": -1.2, "vCPU_hours": 0.44, "longest_run": "Our DFT code, r²SCAN+rVV10 single point (16 atoms, 64 k-points, spin-polarised): 66 s on 4 vCPUs (Intel Xeon)", "notes_on_the_results": {"notes": ["Its formation energy is from fcc Al (space group Fm-3m), ω-Ti (space group P6/mmm, lower in r²SCAN+rVV10 than its usual form) and N₂ molecules."]}}, {"method": "r²SCAN-L", "program": "VASP 6.6.1", "notes": ["In our tests this functional took one or more elements, which it isn't run on, to energies that seem too low by over 0.1 eV per atom. A compound could do the same."], "values": {"formation energy": -1.574}, "volume_above_measured_percent": -0.7}, {"method": "SCAN", "program": "VASP 6.6.1", "values": {"formation energy": -1.661}, "volume_above_measured_percent": -1.2, "notes_on_the_results": {"notes": ["Its formation energy is from fcc Al (space group Fm-3m), ω-Ti (space group P6/mmm, ferrimagnetic in SCAN, unlike the real metal; SCAN puts this form 27 meV per atom lower than hcp Ti) and N₂ molecules."]}}], "hybrid functionals": [{"method": "HSE06", "program": "our DFT code", "values": {"formation energy": -1.567}, "volume_above_measured_percent": -2.3, "vCPU_hours": 5.3, "longest_run": "Our DFT code, HSE06 relaxation (16 atoms, 162 k-points, 5 steps): 6.8 min on 16 vCPUs (Intel Xeon)", "notes_on_the_results": {"notes": ["Its formation energy is from fcc Al (space group Fm-3m), ω-Ti (space group P6/mmm, ferrimagnetic in the lowest state that our search found in HSE06, unlike the real metal; HSE06 puts this form 38 meV per atom lower than hcp Ti) and N₂ molecules."]}}, {"method": "HSE06+D3", "program": "our DFT code", "values": {"formation energy": -1.689}, "volume_above_measured_percent": -6.0, "vCPU_hours": 5.4, "longest_run": "Our DFT code, HSE06+D3 relaxation (16 atoms, 162 k-points, 6 steps): 7.2 min on 16 vCPUs (AMD EPYC)", "notes_on_the_results": {"notes": ["Its formation energy is from fcc Al (space group Fm-3m), ω-Ti (space group P6/mmm, ferrimagnetic in the lowest state that our search found in HSE06+D3, unlike the real metal; HSE06+D3 puts this form 37 meV per atom lower than hcp Ti) and N₂ molecules."]}}, {"method": "HSEsol", "program": "our DFT code", "values": {"formation energy": -1.698}, "volume_above_measured_percent": -4.1, "vCPU_hours": 5.1, "longest_run": "Our DFT code, HSEsol relaxation (16 atoms, 162 k-points, 6 steps): 7.8 min on 16 vCPUs (AMD EPYC)", "notes_on_the_results": {"notes": ["Its formation energy is from fcc Al (space group Fm-3m), ω-Ti (space group P6/mmm, ferrimagnetic in the lowest state that our search found in HSEsol, unlike the real metal; HSEsol puts this form 27 meV per atom lower than hcp Ti) and N₂ molecules."]}}, {"method": "r²SCAN0", "program": "our DFT code", "values": {"formation energy": -1.636}, "volume_above_measured_percent": -2.8, "vCPU_hours": 5.1, "longest_run": "Our DFT code, r²SCAN0 relaxation (16 atoms, 162 k-points, 7 steps): 6.3 min on 16 vCPUs (AMD EPYC)", "notes_on_the_results": {"notes": ["Its formation energy is from fcc Al (space group Fm-3m), ω-Ti (space group P6/mmm, ferrimagnetic in the lowest state that our search found in r²SCAN0, unlike the real metal; r²SCAN0 puts this form 99 meV per atom lower than hcp Ti) and N₂ molecules."]}}, {"method": "r²SCANh", "program": "our DFT code", "values": {"formation energy": -1.644}, "volume_above_measured_percent": -1.6, "vCPU_hours": 4.6, "longest_run": "Our DFT code, r²SCANh single point (16 atoms, 162 k-points, spin-polarised): 5.2 min on 16 vCPUs (AMD EPYC)", "notes_on_the_results": {"notes": ["Its formation energy is from fcc Al (space group Fm-3m), ω-Ti (space group P6/mmm, ferrimagnetic in the lowest state that our search found in r²SCANh, unlike the real metal; r²SCANh puts this form 41 meV per atom lower than hcp Ti) and N₂ molecules."]}}]}}